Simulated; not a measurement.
{"formula": "V5W3", "space_group": "Cmmm", "property": "optical response and colour of a metal", "method": {"name": "r²SCAN", "program": "dft", "known_error": "In our tests on 21 metals, its reflectance near 633 nm missed the measured one by 4 percentage points in the median, but by 19 to 28 in copper, TiN and AuAl₂, and in an earlier test by 38 in VN."}, "notes": ["The spectrum is that of independent particles, without local fields or spin–orbit coupling. The free electrons' damping isn't calculated, but taken as 0.1 eV. The transitions between bands are smeared by 0.1 eV, and their lifetimes, which would smooth peaks and dips, are left out.", "A reflectance is a flat surface's at normal incidence, and the colour is that of its mirror reflection in daylight. They and ε are means over polarisations. The film is free-standing and has that mean ε, and the sunlight is AM1.5G. The sphere is far smaller than the wavelength, and a value for a range is a mean over photon energy. The dip is the lowest clear local minimum from 390 to 750 nm, and its place is only rough.", "The lowest plasmon is taken as the first energy at which ε₁ rises through zero with an ε₂ under 2, or under 5 if that zero is sharp. The strongest peak of energy loss can lie far higher. Over 8 eV ε₁ often grazes zero, so the plasmon can be many eV wide, and another zero could have counted. Its energy hasn't been tested against measurement."], "values": {"unscreened_plasma_energy_of_free_electrons_eV": 6.94, "least_unscreened_plasma_energy_over_polarisations_eV": 6.78, "polarisation_of_plasmon_and_onset": "none, as they are those of the mean ε", "lowest_plasmon_eV": 11.12, "interband_onset_eV": null, "reflectance_percent": {"450 nm": 53, "550 nm": 56, "633 nm": 57, "650 nm": 58}, "permittivity_at_633_nm": {"ε1": -0.14, "ε2": 25}, "dip_in_reflectance": {"wavelength_nm": 400, "reflectance_percent": 50}, "interband_ε2": {"0.5 eV": 46, "0.75 eV": 25, "1 eV": 20, "1.25 eV": 22, "1.5 eV": 25, "2 eV": 24, "3 eV": 19, "5 eV": 18}, "plasmonic_quality_−ε1/ε2_at_633_nm": 0.01, "colour_CIELAB": {"L*": 80, "a*": 0, "b*": 2, "C*": 2}, "sunlight_absorbed_by_an_opaque_piece_percent": 36, "daylight_through_a_10_nm_film_percent": 18, "width_of_hyperbolic_range_eV": 0.0, "absorption_of_a_small_sphere_in_water_um2_per_um3": {"400 to 700 nm": 11, "700 to 1350 nm": 4.9}, "mean_interband_ε2_from_800_to_2500_nm": 25}, "structure": {"cell": {"a": 8.464, "b": 8.798, "c": 3.062}, "sites": [["V", "2a", 0, 0, 0], ["V", "4e", 0.25, 0.25, 0], ["V", "4h", 0.2497, 0, 0.5], ["W", "2b", 0.5, 0, 0], ["W", "4j", 0, 0.2452, 0.5]], "relaxed_in": "r²SCAN", "starting_structure": "a calculated one from the Alexandria database"}, "ground_state": {"method": "r²SCAN", "program": "dft", "energy_above_hull_meV_per_atom": 12, "magnetic_order": "none"}, "notes_on_the_results": {"notes": ["The free electrons' plasma energy is 6.94 eV (6.8 along a, 7.0 along b and 7.0 along c). The mean ε₁ first rises through zero at 1.98 eV, but with an ε₂ of 25 that is too damped to count as a plasmon. The lowest zero that is sharp, or has little loss, is the plasmon at 11.12 eV.", "Up to 8 eV, the mean ε₂ of the transitions between bands has local peaks of 26 at 1.7 eV and 24 at 4.0 eV. It is already over 1 at 0.3 eV, the lowest energy that is looked at, so no onset is given. A clear window, in which it stays under 1 just above the plasmon, is looked for only where the plasmon lies under 5 eV.", "At 633 nm, by axis, ε is −0.75 + 27i along a, 0.49 + 23i along b and −0.16 + 25i along c. Depending on the polarisation, it reflects 59% along a, 56% along b and 57% along c, a contrast of 3 points.", "The absorption of a small sphere of it in water has no strong, clear peak between 0.5 and 5 eV, but rises to 25 μm² per μm³ by 5 eV. The sphere's plasmon needs ε₁ near −3.5 and a small ε₂.", "From 1.72 eV to 2.12 eV, ε₁ is negative for one polarisation and positive for another, and that is the widest of several such stretches. But to count as hyperbolic it has to be larger in size than ε₂ in both, and no such range is 0.05 eV wide. Within that stretch it comes nearest at 1.98 eV, where ε is −0.64 + 27i along a, 0.60 + 23i along b and 0.01 + 25i along c."]}, "run_times": {"this_property": ["r²SCAN single point with independent-particle optics (8 atoms, 500 k-points, 132 bands, k·p interpolation between the k-points): 75 s on 4 vCPUs (AMD EPYC)."]}}